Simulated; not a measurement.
{"series": "Ir through sheets with a six-atom hole (one ring)", "what_changes": "the sheet", "about": "These values are gathered from the members' own records, and the series may have further members that aren't given here. A pair of members is compared in the methods that have both. The methods disagree on it if two put it in opposite orders, each by more than any stated margin, and it's otherwise too close to tell if one is within that margin. Signs are counted likewise. A percentage is null where the mean size is within the margin. Agreement between methods doesn't show that they're right.", "quantities": [{"quantity": "the barrier for one neutral atom to pass through, from where it lands on the upper face (0 where it falls into the opening; a low one can hide a deep trap, as it leaves out the energy to get away), in eV", "methods_and_checks": ["Plane-wave PAW DFT in our DFT code, on a neutral, free-standing sheet. r²SCAN+rVV10 (in TaS₂ and NbS₂, rev-vdW-DF2) relaxed the minima and paths, which the learned potential PET-MAD-S 1.6 proposed, and the other functionals are single points at its structures. The barriers are unchecked, as we found no measured one for a metal's passage through a known opening. Against related measurements, mostly on supported sheets or bulk crystals, r²SCAN+rVV10 missed two of our marks. Taking a top under the free atom's energy plus 0.3 eV as passable, it gave 4 of 5 reported outcomes (3 of them inferred with DFT's help), but not the only one that was blocked, Au at bilayer silica. For K on graphene it gave a binding 46% (0.46 eV) stronger, and a height just over 7% lower, than those on graphite, against marks of 25% and 7%. It met our marks on 6 bond lengths in graphene's holes (1.2% off on average; 4 are EXAFS fits of N-doped carbon powders) and on adatoms' sites and magnetism (5 of 6 right, but not Co's site). The search can miss a lower path or minimum. A second one, with other random starts and twice the effort, moved 5 of 58 random cases' barriers by over 0.1 eV: one down by 0.4 eV (53%), and four up by 8 to 14%. Another learned potential led DFT to a barrier over 0.1 eV lower in 2 of 27 (by 4 to 5%), and to such a deeper minimum in 1 of 28 (by 7% of its binding). Cells about twice as large moved 10 barriers by 0.05 eV on average (1.5% of their mean, but 45% of the smallest), and their binding energies by up to 7%, though the cases that depend most on the k-mesh weren't among them. In 4 cases VASP, on the same structures, differed by up to 0.02 eV in the barrier (at most 8%) and up to 0.13 eV in the binding energy (29% of that one)."], "members": [{"member": "graphene", "note": "From above the atom relaxes as far as it does from below, so no barrier was found on the way in. What holds it back is the depth of its minimum. In r²SCAN+rVV10 the opening holds the atom 7.1 eV more tightly than the perfect sheet does, so getting away costs more than passing.", "r²SCAN+rVV10": 0.0}, {"member": "monolayer h-BN", "note": "From above the atom relaxes as far as it does from below, so no barrier was found on the way in. What holds it back is the depth of its minimum. In r²SCAN+rVV10 the opening holds the atom 6.1 eV more tightly than the perfect sheet does, so getting away costs more than passing.", "r²SCAN+rVV10": 0.0}]}, {"quantity": "the atom's binding energy in the deepest minimum that was found at the opening with the sheet's atoms in their places, from the free atom (positive where it binds), in eV", "methods_and_checks": ["Plane-wave PAW DFT in our DFT code, on a neutral, free-standing sheet. r²SCAN+rVV10 (in TaS₂ and NbS₂, rev-vdW-DF2) relaxed the minima and paths, which the learned potential PET-MAD-S 1.6 proposed, and the other functionals are single points at its structures. The barriers are unchecked, as we found no measured one for a metal's passage through a known opening. Against related measurements, mostly on supported sheets or bulk crystals, r²SCAN+rVV10 missed two of our marks. Taking a top under the free atom's energy plus 0.3 eV as passable, it gave 4 of 5 reported outcomes (3 of them inferred with DFT's help), but not the only one that was blocked, Au at bilayer silica. For K on graphene it gave a binding 46% (0.46 eV) stronger, and a height just over 7% lower, than those on graphite, against marks of 25% and 7%. It met our marks on 6 bond lengths in graphene's holes (1.2% off on average; 4 are EXAFS fits of N-doped carbon powders) and on adatoms' sites and magnetism (5 of 6 right, but not Co's site). The search can miss a lower path or minimum. A second one, with other random starts and twice the effort, moved 5 of 58 random cases' barriers by over 0.1 eV: one down by 0.4 eV (53%), and four up by 8 to 14%. Another learned potential led DFT to a barrier over 0.1 eV lower in 2 of 27 (by 4 to 5%), and to such a deeper minimum in 1 of 28 (by 7% of its binding). Cells about twice as large moved 10 barriers by 0.05 eV on average (1.5% of their mean, but 45% of the smallest), and their binding energies by up to 7%, though the cases that depend most on the k-mesh weren't among them. In 4 cases VASP, on the same structures, differed by up to 0.02 eV in the barrier (at most 8%) and up to 0.13 eV in the binding energy (29% of that one)."], "members": [{"member": "graphene", "r²SCAN+rVV10": 8.29, "HSE06+rVV10": 8.22, "rev-vdW-DF2": 9.18, "RPBE": 8.19}, {"member": "monolayer h-BN", "r²SCAN+rVV10": 7.13, "HSE06+rVV10": 6.93, "rev-vdW-DF2": 7.34, "RPBE": 6.54}], "agreement": {"margin": 0.1, "all methods": {"on_each_member's_sign": {"agree": 2, "disagree": 0}, "on_each_pair's_order": {"agree": 1, "disagree": 0}}, "HSE06+rVV10 against r²SCAN+rVV10": {"on_each_member's_sign": {"agree": 2, "disagree": 0}, "on_each_pair's_order": {"agree": 1, "disagree": 0}, "mean_difference": -0.135, "mean_absolute_difference_as_percent_of_the_mean_size": 1.8, "mean_absolute_difference_in_changes_between_members_as_percent_of_their_mean_size": 11.2}, "rev-vdW-DF2 against r²SCAN+rVV10": {"on_each_member's_sign": {"agree": 2, "disagree": 0}, "on_each_pair's_order": {"agree": 1, "disagree": 0}, "mean_difference": 0.55, "mean_absolute_difference_as_percent_of_the_mean_size": 7.1, "mean_absolute_difference_in_changes_between_members_as_percent_of_their_mean_size": 58.6}, "RPBE against r²SCAN+rVV10": {"on_each_member's_sign": {"agree": 2, "disagree": 0}, "on_each_pair's_order": {"agree": 1, "disagree": 0}, "mean_difference": -0.345, "mean_absolute_difference_as_percent_of_the_mean_size": 4.5, "mean_absolute_difference_in_changes_between_members_as_percent_of_their_mean_size": 42.2}}}]}